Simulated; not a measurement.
{"series": "MeCpH* (MeCpH is 1-methylcyclopentadiene, C6H8), on the clean faces of conductors", "what_changes": "the face", "about": "These values are gathered from the members' own records, and the series may have further members that aren't given here. A pair of members is compared in the methods that have both. The methods disagree on it if two put it in opposite orders, each by more than any stated margin, and it's otherwise too close to tell if one is within that margin. Signs are counted likewise. A percentage is null where the mean size is within the margin. Agreement between methods doesn't show that they're right.", "quantities": [{"quantity": "the energy of MeCpH(g) → MeCpH*, in eV", "methods_and_checks": ["Plane-wave PAW DFT. rev-vdW-DF2 made the structures and vibrations, from starts that learned potentials proposed, and r²SCAN+rVV10, optB88-vdW and RPBE are single points on those structures. optB88-vdW is close kin to rev-vdW-DF2, so their agreement shows little, and RPBE has no dispersion, so it binds large fragments too weakly. A star marks what is adsorbed. Each fragment is alone in its cell on a clean face, where a film that grows is crowded and rough. Energies are electronic, with no zero-point energy unless they say so. Against 9 binding energies of H, O and small molecules on Ru, Rh and Ir, derived from measurements, the mean absolute error was 0.33 eV (29% of the mean size) in rev-vdW-DF2, 0.49 (43%) in r²SCAN+rVV10, 0.33 (29%) in optB88-vdW and 0.29 (25%) in RPBE. In rev-vdW-DF2, all of them were too strong. RPBE's error is mostly that of NH₃ and two alkanes, which it binds too weakly or not at all. In rev-vdW-DF2, 7 differences between them of over 0.2 eV (0.61 on average) were 25% off, and 100% had the right sign. So rev-vdW-DF2 missed our pass mark (0.2 eV and 25%, with differences under 50% off and 85% right in sign). Trends between faces are barely tested. No measured case had a halogen, a precursor or a large ligand, or was on Mo or a compound."], "members": [{"member": "Al₃Sc(111)", "rev-vdW-DF2": -1.25, "r²SCAN+rVV10": -1.34, "optB88-vdW": -1.24, "RPBE": -0.01}, {"member": "D0₂₃-ZrAl₃(110)", "rev-vdW-DF2": -1.16, "r²SCAN+rVV10": -1.16, "optB88-vdW": -1.22, "RPBE": -0.18}, {"member": "HfN(100)", "rev-vdW-DF2": -1.66, "r²SCAN+rVV10": -2.18, "optB88-vdW": -1.88, "RPBE": -0.41}, {"member": "HfSi(210)", "rev-vdW-DF2": -1.25, "r²SCAN+rVV10": -1.33, "optB88-vdW": -1.22, "RPBE": 0.1}, {"member": "Ir(100)", "rev-vdW-DF2": -3.09, "r²SCAN+rVV10": -3.5, "optB88-vdW": -2.96, "RPBE": -1.39}, {"member": "Ir(111)", "rev-vdW-DF2": -2.51, "r²SCAN+rVV10": -2.93, "optB88-vdW": -2.39, "RPBE": -0.79}, {"member": "Ir(211)", "rev-vdW-DF2": -3.4, "r²SCAN+rVV10": -3.85, "optB88-vdW": -3.3, "RPBE": -1.94}, {"member": "Pt(111)", "rev-vdW-DF2": -2.42, "r²SCAN+rVV10": -2.9, "optB88-vdW": -2.32, "RPBE": -0.7}, {"member": "PtSi(011)", "rev-vdW-DF2": -2.18, "r²SCAN+rVV10": -2.57, "optB88-vdW": -2.18, "RPBE": -1.01}, {"member": "Rh(100)", "rev-vdW-DF2": -2.65, "r²SCAN+rVV10": -3.09, "optB88-vdW": -2.55, "RPBE": -0.94}, {"member": "Rh(111)", "rev-vdW-DF2": -2.37, "r²SCAN+rVV10": -2.77, "optB88-vdW": -2.29, "RPBE": -0.65}, {"member": "Rh(211)", "rev-vdW-DF2": -2.88, "r²SCAN+rVV10": -3.26, "optB88-vdW": -2.83, "RPBE": -1.4}, {"member": "Ru(0001)", "rev-vdW-DF2": -2.4, "r²SCAN+rVV10": -2.78, "optB88-vdW": -2.25, "RPBE": -0.67}, {"member": "ScSi(010)", "rev-vdW-DF2": -1.5, "r²SCAN+rVV10": -1.57, "optB88-vdW": -1.56, "RPBE": -0.23}, {"member": "ZrSi₂(021)", "rev-vdW-DF2": -1.5, "r²SCAN+rVV10": -1.71, "optB88-vdW": -1.47, "RPBE": -0.06}], "agreement": {"margin": 0.05, "all methods but RPBE": {"on_each_member's_sign": {"agree": 15, "disagree": 0}, "on_each_pair's_order": {"agree": 97, "disagree": 1, "too_close_to_tell": 7}}, "all methods": {"on_each_member's_sign": {"agree": 13, "disagree": 1, "too_close_to_tell": 1}, "on_each_pair's_order": {"agree": 88, "disagree": 9, "too_close_to_tell": 8}}, "r²SCAN+rVV10 against rev-vdW-DF2": {"on_each_member's_sign": {"agree": 15, "disagree": 0}, "on_each_pair's_order": {"agree": 99, "disagree": 0, "too_close_to_tell": 6}, "mean_difference": -0.315, "mean_absolute_difference_as_percent_of_the_mean_size": 14.6, "mean_absolute_difference_in_changes_between_members_as_percent_of_their_mean_size": 22.7}, "optB88-vdW against rev-vdW-DF2": {"on_each_member's_sign": {"agree": 15, "disagree": 0}, "on_each_pair's_order": {"agree": 98, "disagree": 0, "too_close_to_tell": 7}, "mean_difference": 0.0373, "mean_absolute_difference_as_percent_of_the_mean_size": 3.8, "mean_absolute_difference_in_changes_between_members_as_percent_of_their_mean_size": 12.4}, "RPBE against rev-vdW-DF2": {"on_each_member's_sign": {"agree": 13, "disagree": 1, "too_close_to_tell": 1}, "on_each_pair's_order": {"agree": 89, "disagree": 8, "too_close_to_tell": 8}, "mean_difference": 1.46, "mean_absolute_difference_as_percent_of_the_mean_size": 68.1, "mean_absolute_difference_in_changes_between_members_as_percent_of_their_mean_size": 33.7}}}]}